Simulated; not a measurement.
{"material": "Pd₃B on InP(001)", "family": "metallic compounds on III–V and II–VI semiconductors", "design": {"semiconductor": "InP", "face": "(001)", "contact": "Pd3B"}, "name": "Pd₃B on InP(001)", "semiconductor": "InP", "semiconductor_face": "(001)", "contact": "Pd3B", "contact_structure": "relaxed from COD 1511295", "contact_space_group": "Pnma", "spin": "none, so any magnetic order is left out", "terminating_element": null, "segregated_element": null, "method": "Periodic cells of alternating semiconductor and contact, each with two interfaces and its own orientation of the contact, which takes the strain. The learned potential PET-MAD chose each cell's endings and arrangement. Our DFT code then relaxed all but the semiconductor's middle in r²SCAN (PAW, 480 eV). A barrier joins r²SCAN's Fermi level to the bulk's HSE06 band edges through the electrostatic potential in that middle, with spin–orbit coupling in the valence edge. It and the interface energy are means of the cell's two interfaces. The interface energy is against the bulk semiconductor and the strained contact, whose strain energy is the learned potential's, at the chemical potentials given, which are in the middle of any range that is left free, and against the pure element for any added atoms. That with no reservoir has each cell at the potentials that favour it least, of those that the two crystals allow. A relaxation has settled once its forces are under 0.12 eV/Å and the next step promises under 0.03 eV, or once they are under 0.35 eV/Å and two steps have gained under 0.03 eV.", "check_against_measurements": {"summary": "This method failed its comparison with measurements on such contacts. Against 47 published barriers of cleanly laid contacts on III–V crystals, nearly all pure metals and two on an antimony-covered face, it was 0.30 eV off (root mean square), and 0.19 eV too low on average. The difference between two contacts on one crystal was 0.22 eV off, which is worse than the 0.17 eV of predicting none, though the difference between two semiconductors under one metal did beat that. These compounds, the ordered alloys and interface energies are unchecked. So these values are this method's, and aren't known to be a real contact's.", "properties": {}}, "notes": ["every interface is clean and at 0 K; the search lets the outer 3 to 4 Å of each crystal mix, which for a reactive metal can take up most or all of the contact, as that may be only 11 Å thick", "the search is short and can miss the lowest arrangement, and the barriers have no image lowering or band bending", "the k-mesh is shifted to leave out the zone's centre, so states at a band's very edge aren't sampled; a negative barrier means that the Fermi level lies in the band, and its size is rough", "VASP supplied the band edges' small steps from the k-mesh to the true extrema, and the spin–orbit shift"], "caution": "Some of these results are doubtful; see the notes after them.", "electron_barrier_eV": 0.42, "hole_barrier_eV": 0.91, "hse06_band_gap_eV": 1.34, "interface_energy_J_per_m2": 0.3, "interface_energy_with_no_reservoir_J_per_m2": 0.77, "values_are": "means over the cells", "cells_without_a_result": 0, "barrier_standard_error_eV": 0.1, "barrier_standard_error_is": "from the 0.14 eV by which such a contact's cells usually scatter", "chemical_potentials_against_the_elements_eV": {"In": -0.38, "P": -0.38, "Pd": -0.18, "B": -0.55}, "cells": [{"contact_face": "(010)", "contact_strains_percent": [4.4, -6.0], "area_angstrom2": 104.6, "formula": "B24In48P55Pd91", "electron_barrier_eV": 0.39, "hole_barrier_eV": 0.95, "interface_energy_J_per_m2": 0.22, "rough_electron_barriers_at_the_semiconductors_upper_and_lower_faces_from_the_field_in_its_middle_eV": [0.53, 0.24], "k_mesh": [4, 2, 1], "largest_force_eV_per_angstrom": 0.097, "relaxation_settled": true, "thickest_mixed_layer_angstrom": 2.1, "contact_atoms": 115, "contact_atoms_over_3.6_angstrom_from_the_semiconductors": 62, "structure_from_the_learned_potential": {"lattice_angstrom": [[4.174, 8.349, 0.0], [-8.349, 8.349, 0.0], [-0.453, -0.282, 39.018]], "species": ["B", "B", "B", "B", "B", "Pd", "B", "B", "B", "Pd", "Pd", "Pd", "Pd", "Pd", "Pd", "Pd", "Pd", "Pd", "Pd", "Pd", "Pd", "Pd", "Pd", "Pd", "Pd", "Pd", "Pd", "Pd", "Pd", "Pd", "Pd", "P", "P", "P", "P", "Pd", "P", "P", "P", "Pd", "In", "In", "In", "In", "In", "In", "P", "P", "P", "P", "P", "P", "In", "In", "In", "In", "In", "In", "P", "P", "P", "P", "P", "P", "In", "In", "In", "In", "In", "In", "P", "P", "P", "P", "P", "P", "In", "In", "In", "In", "In", "In", "P", "P", "P", "P", "P", "P", "In", "In", "In", "In", "In", "In", "P", "P", "P", "P", "P", "P", "In", "In", "In", "In", "In", "In", "P", "P", "P", "P", "P", "P", "In", "In", "In", "In", "In", "In", "P", "P", "P", "P", "P", "P", "In", "In", "In", "In", "In", "Pd", "In", "Pd", "Pd", "P", "P", "Pd", "Pd", "P", "Pd", "Pd", "Pd", "Pd", "Pd", "P", "P", "P", "Pd", "Pd", "Pd", "Pd", "Pd", "Pd", "Pd", "Pd", "Pd", "Pd", "Pd", "Pd", "Pd", "Pd", "B", "Pd", "B", "B", "B", "B", "B", "Pd", "B", "B", "Pd", "Pd", "Pd", "Pd", "Pd", "Pd", "Pd", "Pd", "Pd", "Pd", "Pd", "Pd", "Pd", "Pd", "Pd", "Pd", "B", "B", "B", "B", "B", "B", "B", "B", "Pd", "Pd", "Pd", "Pd", "Pd", "Pd", "Pd", "Pd", "Pd", "Pd", "Pd", "Pd", "Pd", "Pd", "Pd", "Pd", "Pd", "Pd", "Pd", "Pd", "Pd", "Pd", "Pd", "Pd"], "cartesian_positions_angstrom": [[1.759, 5.005, -15.909], [-3.383, 7.219, -15.789], [-2.191, 3.476, -15.763], [-1.276, 11.415, -15.718], [-3.381, 13.907, -15.694], [0.122, 3.649, -15.725], [-0.055, 7.659, -15.711], [-5.444, 9.726, -15.698], [-0.273, 0.974, -15.68], [2.248, 7.955, -15.69], [-7.297, 7.571, -15.606], [-2.901, 10.13, -15.609], [-2.084, 5.49, -15.568], [-5.006, 5.904, -15.533], [0.057, 9.726, -15.578], [-5.227, 11.736, -15.489], [0.449, 6.005, -14.465], [-5.088, 14.222, -14.349], [-1.775, 7.889, -14.334], [-4.638, 8.371, -14.312], [-1.629, 2.076, -14.222], [-7.077, 9.916, -14.214], [-2.749, 12.582, -14.14], [0.274, 12.091, -14.139], [0.791, 8.248, -13.109], [-6.416, 6.796, -12.952], [3.604, 8.277, -12.904], [-1.512, 10.364, -12.863], [-3.491, 6.225, -12.813], [1.495, 4.005, -12.728], [-1.288, 4.396, -12.684], [-4.581, 12.856, -12.601], [-3.107, 8.625, -12.594], [0.805, 10.419, -12.534], [-1.092, 13.137, -12.521], [-4.357, 10.616, -12.403], [-0.097, 2.224, -12.248], [0.239, 6.113, -12.114], [-4.234, 14.783, -11.647], [-4.586, 8.184, -10.893], [-6.264, 10.518, -10.534], [-2.096, 6.19, -10.547], [-2.356, 10.453, -10.368], [-1.984, 2.174, -10.362], [-2.058, 14.479, -10.228], [1.98, 6.284, -10.209], [-2.05, 8.3, -8.97], [-6.208, 8.403, -8.933], [-2.107, 4.224, -8.855], [-6.293, 12.481, -8.834], [2.062, 8.434, -8.854], [-2.131, 12.435, -8.776], [-0.002, 0.005, -7.423], [-0.026, 4.183, -7.367], [-0.03, 8.371, -7.391], [0.004, 12.505, -7.358], [-4.123, 8.342, -7.43], [-4.237, 12.507, -7.325], [0.005, 2.078, -5.922], [-0.0, 6.277, -5.913], [-0.002, 10.428, -5.893], [-4.178, 6.269, -5.925], [-4.169, 10.401, -5.903], [-4.17, 14.628, -5.92], [-6.262, 6.262, -4.428], [-6.262, 10.436, -4.428], [2.087, 6.262, -4.428], [-2.087, 2.087, -4.428], [-2.087, 6.262, -4.428], [-2.087, 10.436, -4.428], [-6.262, 8.349, -2.952], [2.087, 4.174, -2.952], [2.087, 8.349, -2.952], [-2.087, 4.174, -2.952], [-2.087, 8.349, -2.952], [-2.087, 12.524, -2.952], [0.0, 12.524, -1.476], [-4.174, 8.349, -1.476], [-4.174, 12.524, -1.476], [0.0, 0.0, -1.476], [0.0, 4.174, -1.476], [0.0, 8.349, -1.476], [-4.174, 6.262, 0.0], [-4.174, 10.436, 0.0], [-4.174, 14.611, 0.0], [0.0, 2.087, 0.0], [0.0, 6.262, 0.0], [0.0, 10.436, 0.0], [-2.087, 2.087, 1.476], [-2.087, 6.262, 1.476], [-2.087, 10.436, 1.476], [-2.087, 14.611, 1.476], [-6.262, 10.436, 1.476], [2.087, 6.262, 1.476], [-2.087, 4.174, 2.952], [-2.087, 8.349, 2.952], [-2.087, 12.524, 2.952], [-6.262, 8.349, 2.952], [2.087, 4.174, 2.952], [2.087, 8.349, 2.952], [0.0, 0.0, 4.428], [0.0, 4.174, 4.428], [0.0, 8.349, 4.428], [-4.174, 4.174, 4.428], [-4.174, 8.349, 4.428], [-4.174, 12.524, 4.428], [0.022, 2.08, 5.914], [0.041, 6.256, 5.882], [-0.05, 10.436, 5.957], [-4.189, 6.264, 5.866], [-4.181, 10.441, 5.921], [-4.148, 14.618, 5.903], [-2.055, 14.558, 7.388], [-6.253, 10.459, 7.425], [2.119, 6.199, 7.378], [-2.077, 2.062, 7.367], [-2.088, 6.251, 7.273], [-2.155, 10.49, 7.495], [-2.128, 4.179, 8.766], [-2.046, 8.289, 8.812], [2.021, 4.17, 8.924], [-6.129, 8.379, 8.914], [-2.317, 12.599, 8.989], [2.113, 8.327, 8.896], [-4.09, 15.786, 9.993], [-0.071, 12.603, 10.169], [-4.016, 7.66, 10.285], [-0.117, 4.721, 10.286], [-0.043, 7.518, 10.208], [-2.711, 13.679, 11.144], [-5.083, 12.55, 11.207], [-6.347, 9.12, 11.309], [2.18, 9.036, 11.382], [0.203, 10.571, 11.874], [0.018, 1.696, 12.062], [-1.804, 3.385, 12.044], [-4.248, 5.893, 12.306], [-3.64, 9.054, 12.472], [0.862, 3.725, 12.644], [-4.181, 15.761, 12.621], [-0.125, 8.409, 12.738], [-1.901, 10.405, 13.049], [-4.987, 10.764, 13.105], [1.848, 7.398, 13.192], [-2.157, 5.324, 13.222], [-2.24, 14.63, 13.26], [0.23, 11.875, 13.911], [2.648, 5.357, 13.903], [-2.437, 7.579, 13.986], [-3.115, 12.616, 13.957], [-5.127, 8.085, 14.051], [-0.076, 6.002, 14.125], [2.307, 9.859, 14.106], [-7.46, 9.577, 14.19], [-0.415, 9.469, 15.356], [-3.397, 9.889, 15.409], [-5.277, 5.622, 15.298], [-3.67, 15.333, 15.379], [-0.286, 3.424, 15.47], [1.791, 7.562, 15.522], [-1.698, 11.346, 15.199], [-2.442, 5.233, 15.539], [-2.568, 3.119, 15.528], [-4.288, 13.285, 15.544], [-5.684, 9.53, 15.567], [1.229, 4.868, 15.583], [-0.535, 7.462, 15.678], [-5.726, 11.589, 15.612], [3.539, 8.874, 15.672], [-3.786, 7.014, 15.649], [-2.941, 12.299, 16.736], [-5.079, 8.062, 16.895], [2.203, 10.065, 16.883], [0.01, 5.89, 16.947], [-5.517, 13.832, 17.039], [-7.405, 9.519, 16.888], [-0.142, 11.75, 16.755], [-2.223, 7.667, 16.876], [-4.766, 10.522, 18.022], [-2.723, 14.69, 18.024], [0.346, 8.383, 17.989], [-1.751, 4.138, 18.065], [1.086, 3.613, 18.08], [3.241, 7.882, 18.06], [-1.957, 10.061, 18.043], [-4.041, 5.809, 18.014], [-6.298, 10.743, 19.455], [-4.274, 14.884, 19.43], [-1.269, 8.601, 19.395], [-3.346, 4.424, 19.443], [-3.217, 11.088, 19.463], [-5.318, 6.912, 19.406], [1.93, 8.947, 19.42], [-0.165, 4.771, 19.451], [1.44, 6.126, 19.426], [-0.643, 1.93, 19.463], [-1.629, 12.474, 19.408], [-3.706, 8.294, 19.433], [-4.544, 12.846, 19.433], [-6.629, 8.707, 19.447], [0.588, 10.735, 19.396], [-1.5, 6.544, 19.409], [1.108, 3.662, 20.832], [3.2, 7.826, 20.816], [-1.963, 10.005, 20.835], [-4.079, 5.832, 20.818], [-4.792, 10.539, 20.892], [-2.725, 14.694, 20.849], [0.34, 8.385, 20.787], [-1.757, 4.19, 20.848], [-5.395, 13.748, 21.924], [-7.486, 9.58, 21.967], [-0.152, 11.766, 22.0], [-2.214, 7.558, 21.968], [-2.979, 12.271, 22.026], [-5.089, 8.083, 21.96], [2.138, 10.062, 21.952], [0.075, 5.941, 21.883]]}, "structure_relaxed_in_r2scan": {"lattice_angstrom": [[4.174, 8.349, 0.0], [-8.349, 8.349, 0.0], [-0.423, -0.274, 39.012]], "species": ["B", "B", "B", "B", "B", "Pd", "B", "B", "B", "Pd", "Pd", "Pd", "Pd", "Pd", "Pd", "Pd", "Pd", "Pd", "Pd", "Pd", "Pd", "Pd", "Pd", "Pd", "Pd", "Pd", "Pd", "Pd", "Pd", "Pd", "Pd", "P", "P", "P", "P", "Pd", "P", "P", "P", "Pd", "In", "In", "In", "In", "In", "In", "P", "P", "P", "P", "P", "P", "In", "In", "In", "In", "In", "In", "P", "P", "P", "P", "P", "P", "In", "In", "In", "In", "In", "In", "P", "P", "P", "P", "P", "P", "In", "In", "In", "In", "In", "In", "P", "P", "P", "P", "P", "P", "In", "In", "In", "In", "In", "In", "P", "P", "P", "P", "P", "P", "In", "In", "In", "In", "In", "In", "P", "P", "P", "P", "P", "P", "In", "In", "In", "In", "In", "In", "P", "P", "P", "P", "P", "P", "In", "In", "In", "In", "In", "Pd", "In", "Pd", "Pd", "P", "P", "Pd", "Pd", "P", "Pd", "Pd", "Pd", "Pd", "Pd", "P", "P", "P", "Pd", "Pd", "Pd", "Pd", "Pd", "Pd", "Pd", "Pd", "Pd", "Pd", "Pd", "Pd", "Pd", "Pd", "B", "Pd", "B", "B", "B", "B", "B", "Pd", "B", "B", "Pd", "Pd", "Pd", "Pd", "Pd", "Pd", "Pd", "Pd", "Pd", "Pd", "Pd", "Pd", "Pd", "Pd", "Pd", "Pd", "B", "B", "B", "B", "B", "B", "B", "B", "Pd", "Pd", "Pd", "Pd", "Pd", "Pd", "Pd", "Pd", "Pd", "Pd", "Pd", "Pd", "Pd", "Pd", "Pd", "Pd", "Pd", "Pd", "Pd", "Pd", "Pd", "Pd", "Pd", "Pd"], "cartesian_positions_angstrom": [[1.764, 5.009, -15.915], [-3.382, 7.252, -15.773], [-2.217, 3.491, -15.764], [-1.3, 11.441, -15.738], [-3.357, 13.935, -15.743], [0.123, 3.657, -15.732], [-0.068, 7.671, -15.727], [-5.509, 9.705, -15.692], [-0.299, 0.956, -15.686], [2.24, 7.943, -15.705], [-7.275, 7.592, -15.61], [-2.862, 10.101, -15.652], [-2.077, 5.51, -15.648], [-4.99, 5.901, -15.57], [0.055, 9.732, -15.613], [-5.214, 11.722, -15.58], [0.467, 6.016, -14.462], [-5.052, 14.2, -14.414], [-1.762, 7.846, -14.319], [-4.624, 8.38, -14.324], [-1.622, 2.075, -14.242], [-7.088, 9.925, -14.234], [-2.727, 12.561, -14.206], [0.285, 12.097, -14.175], [0.752, 8.267, -13.086], [-6.402, 6.753, -12.97], [3.634, 8.239, -12.925], [-1.509, 10.412, -12.805], [-3.526, 6.267, -12.736], [1.502, 3.986, -12.712], [-1.284, 4.399, -12.686], [-4.594, 12.91, -12.608], [-3.107, 8.666, -12.591], [0.814, 10.436, -12.524], [-1.08, 13.092, -12.525], [-4.34, 10.671, -12.428], [-0.109, 2.214, -12.233], [0.252, 6.094, -12.098], [-4.22, 14.786, -11.6], [-4.661, 8.27, -10.92], [-6.27, 10.543, -10.555], [-2.037, 6.207, -10.541], [-2.417, 10.41, -10.336], [-1.975, 2.176, -10.365], [-2.022, 14.482, -10.253], [1.974, 6.29, -10.19], [-2.044, 8.289, -8.928], [-6.199, 8.419, -8.925], [-2.108, 4.23, -8.862], [-6.3, 12.48, -8.827], [2.066, 8.446, -8.852], [-2.125, 12.44, -8.796], [0.004, 0.001, -7.432], [-0.031, 4.173, -7.359], [-0.015, 8.374, -7.374], [0.011, 12.5, -7.36], [-4.132, 8.339, -7.406], [-4.231, 12.519, -7.333], [0.003, 2.069, -5.913], [0.001, 6.274, -5.906], [-0.004, 10.435, -5.882], [-4.181, 6.259, -5.914], [-4.167, 10.413, -5.899], [-4.171, 14.633, -5.916], [-6.262, 6.262, -4.428], [-6.262, 10.436, -4.428], [2.087, 6.262, -4.428], [-2.087, 2.087, -4.428], [-2.087, 6.262, -4.428], [-2.087, 10.436, -4.428], [-6.262, 8.349, -2.952], [2.087, 4.174, -2.952], [2.087, 8.349, -2.952], [-2.087, 4.174, -2.952], [-2.087, 8.349, -2.952], [-2.087, 12.524, -2.952], [0.0, 12.524, -1.476], [-4.174, 8.349, -1.476], [-4.174, 12.524, -1.476], [0.0, 0.0, -1.476], [0.0, 4.174, -1.476], [0.0, 8.349, -1.476], [-4.174, 6.262, 0.0], [-4.174, 10.436, 0.0], [-4.174, 14.611, 0.0], [0.0, 2.087, 0.0], [0.0, 6.262, 0.0], [0.0, 10.436, 0.0], [-2.087, 2.087, 1.476], [-2.087, 6.262, 1.476], [-2.087, 10.436, 1.476], [-2.087, 14.611, 1.476], [-6.262, 10.436, 1.476], [2.087, 6.262, 1.476], [-2.087, 4.174, 2.952], [-2.087, 8.349, 2.952], [-2.087, 12.524, 2.952], [-6.262, 8.349, 2.952], [2.087, 4.174, 2.952], [2.087, 8.349, 2.952], [0.0, 0.0, 4.428], [0.0, 4.174, 4.428], [0.0, 8.349, 4.428], [-4.174, 4.174, 4.428], [-4.174, 8.349, 4.428], [-4.174, 12.524, 4.428], [0.025, 2.083, 5.904], [0.038, 6.256, 5.883], [-0.052, 10.437, 5.942], [-4.186, 6.269, 5.866], [-4.173, 10.444, 5.909], [-4.15, 14.62, 5.904], [-2.051, 14.57, 7.392], [-6.243, 10.473, 7.412], [2.115, 6.195, 7.384], [-2.078, 2.057, 7.352], [-2.085, 6.268, 7.288], [-2.15, 10.485, 7.492], [-2.135, 4.169, 8.744], [-2.043, 8.309, 8.83], [2.023, 4.165, 8.934], [-6.12, 8.401, 8.909], [-2.322, 12.598, 8.976], [2.123, 8.325, 8.876], [-4.075, 15.792, 9.988], [-0.078, 12.603, 10.157], [-4.033, 7.646, 10.282], [-0.126, 4.697, 10.276], [-0.041, 7.506, 10.227], [-2.686, 13.678, 11.156], [-5.074, 12.528, 11.217], [-6.446, 9.245, 11.248], [2.165, 9.054, 11.325], [0.166, 10.548, 11.889], [-0.075, 1.724, 12.115], [-1.869, 3.429, 12.025], [-4.22, 5.871, 12.319], [-3.654, 8.999, 12.477], [0.877, 3.706, 12.636], [-4.166, 15.769, 12.628], [-0.101, 8.409, 12.778], [-1.923, 10.364, 13.055], [-4.976, 10.721, 13.117], [1.856, 7.368, 13.164], [-2.105, 5.354, 13.218], [-2.244, 14.636, 13.257], [0.176, 11.852, 13.933], [2.681, 5.338, 13.895], [-2.44, 7.564, 14.001], [-3.088, 12.591, 13.955], [-5.134, 8.055, 14.12], [-0.054, 5.972, 14.145], [2.314, 9.875, 14.107], [-7.459, 9.574, 14.184], [-0.399, 9.484, 15.386], [-3.382, 9.873, 15.463], [-5.284, 5.595, 15.34], [-3.64, 15.351, 15.399], [-0.287, 3.41, 15.522], [1.799, 7.569, 15.52], [-1.691, 11.342, 15.226], [-2.455, 5.208, 15.542], [-2.595, 3.093, 15.518], [-4.261, 13.3, 15.531], [-5.661, 9.532, 15.596], [1.235, 4.84, 15.622], [-0.523, 7.472, 15.693], [-5.711, 11.587, 15.616], [3.546, 8.899, 15.668], [-3.8, 7.003, 15.662], [-2.965, 12.285, 16.752], [-5.099, 8.059, 16.926], [2.166, 10.043, 16.887], [-0.018, 5.884, 16.951], [-5.522, 13.855, 17.011], [-7.394, 9.556, 16.886], [-0.152, 11.754, 16.799], [-2.228, 7.669, 16.88], [-4.771, 10.512, 18.023], [-2.728, 14.664, 18.021], [0.333, 8.353, 17.999], [-1.754, 4.122, 18.066], [1.1, 3.633, 18.081], [3.274, 7.882, 18.056], [-1.959, 10.054, 18.049], [-4.027, 5.812, 18.021], [-6.321, 10.721, 19.447], [-4.284, 14.872, 19.434], [-1.279, 8.583, 19.392], [-3.361, 4.409, 19.445], [-3.22, 11.1, 19.451], [-5.328, 6.909, 19.399], [1.931, 8.932, 19.39], [-0.17, 4.76, 19.436], [1.417, 6.143, 19.417], [-0.656, 1.942, 19.449], [-1.642, 12.495, 19.407], [-3.73, 8.306, 19.441], [-4.583, 12.837, 19.409], [-6.662, 8.686, 19.438], [0.577, 10.716, 19.396], [-1.519, 6.526, 19.417], [1.126, 3.673, 20.814], [3.219, 7.851, 20.8], [-1.943, 10.017, 20.808], [-4.06, 5.847, 20.803], [-4.792, 10.519, 20.865], [-2.723, 14.68, 20.84], [0.346, 8.372, 20.784], [-1.754, 4.172, 20.833], [-5.386, 13.791, 21.886], [-7.502, 9.61, 21.942], [-0.157, 11.787, 21.971], [-2.213, 7.599, 21.949], [-3.003, 12.263, 21.985], [-5.118, 8.084, 21.962], [2.128, 10.074, 21.955], [0.055, 5.932, 21.884]]}}, {"contact_face": "(110)", "contact_strains_percent": [-0.7, -3.9], "area_angstrom2": 87.1, "formula": "B19In40P45Pd74", "electron_barrier_eV": 0.46, "hole_barrier_eV": 0.87, "interface_energy_J_per_m2": 0.39, "rough_electron_barriers_at_the_semiconductors_upper_and_lower_faces_from_the_field_in_its_middle_eV": [0.39, 0.53], "k_mesh": [4, 4, 1], "largest_force_eV_per_angstrom": 0.051, "relaxation_settled": true, "thickest_mixed_layer_angstrom": 2.9, "contact_atoms": 93, "contact_atoms_over_3.6_angstrom_from_the_semiconductors": 45, "structure_from_the_learned_potential": {"lattice_angstrom": [[4.174, 8.349, 0.0], [-8.349, 4.174, 0.0], [-0.101, -2.604, 38.136]], "species": ["Pd", "Pd", "Pd", "Pd", "Pd", "Pd", "Pd", "Pd", "B", "B", "Pd", "Pd", "B", "Pd", "P", "Pd", "Pd", "Pd", "Pd", "Pd", "Pd", "Pd", "Pd", "P", "Pd", "P", "Pd", "P", "P", "Pd", "Pd", "In", "In", "In", "In", "In", "P", "P", "P", "P", "P", "In", "In", "In", "In", "In", "P", "P", "P", "P", "P", "In", "In", "In", "In", "In", "P", "P", "P", "P", "P", "In", "In", "In", "In", "In", "P", "P", "P", "P", "P", "In", "In", "In", "In", "In", "P", "P", "P", "P", "P", "In", "In", "In", "In", "In", "P", "P", "P", "P", "P", "In", "In", "In", "In", "In", "P", "P", "P", "P", "P", "In", "In", "In", "In", "In", "Pd", "P", "Pd", "P", "Pd", "Pd", "Pd", "Pd", "P", "Pd", "Pd", "Pd", "Pd", "P", "Pd", "P", "Pd", "B", "Pd", "B", "Pd", "Pd", "B", "B", "Pd", "Pd", "Pd", "Pd", "Pd", "Pd", "Pd", "Pd", "B", "B", "Pd", "Pd", "Pd", "Pd", "B", "B", "Pd", "Pd", "Pd", "Pd", "Pd", "Pd", "Pd", "Pd", "B", "B", "Pd", "Pd", "Pd", "Pd", "B", "B", "Pd", "Pd", "Pd", "Pd", "Pd", "Pd", "Pd", "Pd", "B", "B", "Pd", "Pd", "Pd", "Pd", "B", "B"], "cartesian_positions_angstrom": [[-3.424, 3.467, -15.844], [-2.127, 6.148, -15.827], [1.993, 4.141, -15.721], [-0.753, 3.8, -15.768], [-4.854, 5.832, -15.711], [0.791, 1.481, -15.663], [-6.256, 3.312, -15.662], [-1.904, 1.163, -15.293], [-0.053, 6.017, -15.218], [-4.427, 7.88, -15.241], [-2.583, 8.895, -15.214], [1.824, 6.849, -14.7], [-3.136, 4.913, -14.389], [-0.506, 10.147, -13.95], [-0.237, 2.479, -13.871], [-0.715, 7.317, -13.568], [0.3, 4.794, -13.448], [-3.459, 6.847, -13.471], [-4.816, 9.196, -13.431], [-2.301, 3.331, -13.249], [-4.856, 4.432, -13.201], [-6.373, 6.809, -13.115], [-3.049, 11.302, -13.107], [-2.399, 9.022, -12.915], [1.424, 8.805, -12.71], [3.05, 7.197, -12.581], [-0.191, 1.104, -12.054], [-0.264, 6.145, -11.619], [-4.597, 6.054, -11.612], [-0.936, 8.808, -11.113], [-0.693, 3.823, -10.998], [-5.562, 3.062, -10.965], [-2.518, 1.845, -10.46], [1.953, 6.344, -10.322], [-6.814, 6.481, -10.276], [-2.459, 6.22, -10.133], [-2.087, 3.991, -8.913], [-2.044, 8.446, -8.976], [-6.322, 4.318, -8.89], [2.076, 4.296, -8.813], [2.046, 8.332, -8.752], [-0.081, 8.304, -7.362], [-4.23, 4.181, -7.4], [-4.118, 8.396, -7.452], [-0.018, -0.038, -7.367], [-0.032, 4.177, -7.351], [-4.189, 2.084, -5.919], [-4.152, 6.291, -5.942], [-4.166, 10.419, -5.891], [0.01, 2.067, -5.904], [-0.014, 6.245, -5.871], [2.087, 6.262, -4.428], [-2.087, 2.087, -4.428], [-2.087, 6.262, -4.428], [-2.087, 10.436, -4.428], [-6.262, 6.262, -4.428], [2.087, 8.349, -2.952], [-2.087, 4.174, -2.952], [-2.087, 8.349, -2.952], [-6.262, 4.174, -2.952], [2.087, 4.174, -2.952], [-4.174, 8.349, -1.476], [0.0, 0.0, -1.476], [0.0, 4.174, -1.476], [0.0, 8.349, -1.476], [-4.174, 4.174, -1.476], [-4.174, 10.436, 0.0], [0.0, 2.087, 0.0], [0.0, 6.262, 0.0], [-4.174, 2.087, 0.0], [-4.174, 6.262, 0.0], [-2.087, 6.262, 1.476], [-2.087, 10.436, 1.476], [-6.262, 6.262, 1.476], [2.087, 6.262, 1.476], [-2.087, 2.087, 1.476], [-2.087, 8.349, 2.952], [-6.262, 4.174, 2.952], [2.087, 4.174, 2.952], [2.087, 8.349, 2.952], [-2.087, 4.174, 2.952], [0.0, 4.174, 4.428], [0.0, 8.349, 4.428], [-4.174, 4.174, 4.428], [-4.174, 8.349, 4.428], [0.0, 0.0, 4.428], [-0.014, 6.266, 5.88], [-4.116, 2.084, 5.964], [-4.216, 6.262, 5.904], [-4.194, 10.438, 5.859], [0.028, 2.08, 5.929], [-6.257, 6.215, 7.468], [2.078, 6.283, 7.329], [-1.984, 2.074, 7.492], [-2.117, 6.266, 7.33], [-2.126, 10.416, 7.326], [-2.139, 8.344, 8.797], [2.086, 4.234, 8.809], [-6.414, 4.09, 8.882], [-1.973, 4.285, 8.909], [2.045, 8.26, 8.935], [-4.209, 3.358, 9.869], [-0.117, 8.398, 10.316], [-4.191, 8.404, 10.298], [0.137, 4.658, 10.417], [3.328, 7.569, 11.046], [-6.683, 4.414, 11.262], [-4.644, 5.978, 11.297], [-2.494, 4.883, 11.388], [0.302, 2.213, 11.499], [-3.589, 2.025, 12.081], [-3.651, 9.924, 12.415], [-0.377, 6.641, 12.458], [2.016, 5.136, 12.452], [-1.611, 10.951, 12.57], [-3.352, 7.213, 12.892], [-6.231, 6.638, 12.947], [-0.987, 1.214, 13.12], [-0.422, 3.841, 13.132], [1.087, 8.364, 13.218], [-4.477, 4.489, 13.284], [-2.279, 5.285, 13.794], [-1.242, 9.014, 13.798], [-4.833, 8.461, 13.804], [2.902, 7.065, 14.059], [0.597, 5.477, 14.033], [-7.02, 3.873, 14.18], [-3.069, 1.772, 14.881], [-1.207, 2.572, 15.119], [-5.486, 4.748, 15.211], [-3.62, 9.461, 15.244], [0.502, 7.287, 15.294], [2.013, 4.862, 15.4], [-4.863, 6.792, 15.398], [-2.218, 7.025, 15.499], [0.769, 2.258, 15.483], [-0.722, 4.689, 15.618], [-3.433, 4.417, 15.774], [3.3, 6.53, 16.148], [-1.009, 8.702, 15.982], [3.147, 8.684, 16.195], [-1.287, 10.834, 16.107], [-6.013, 4.965, 17.194], [-1.759, 2.761, 17.22], [-6.18, 7.085, 17.166], [-2.068, 4.845, 17.476], [-3.638, 11.235, 17.714], [0.484, 9.153, 17.579], [-4.893, 8.633, 17.754], [-0.74, 6.458, 17.832], [1.945, 6.726, 17.752], [-2.2, 8.753, 17.748], [0.632, 4.075, 17.982], [-3.555, 6.25, 17.99], [2.438, 8.712, 18.308], [-1.67, 10.767, 18.256], [0.105, 1.407, 18.588], [-4.064, 3.54, 18.464], [-5.861, 6.668, 19.425], [-1.681, 4.509, 19.557], [-4.05, 7.695, 19.634], [0.089, 5.614, 19.667], [-6.379, 3.94, 19.984], [-2.237, 1.811, 19.951], [-3.527, 9.694, 20.057], [0.577, 7.601, 20.072], [3.283, 7.763, 20.162], [-0.866, 9.888, 20.049], [2.067, 5.179, 20.194], [-2.103, 7.201, 20.273], [0.458, 1.01, 20.681], [-3.752, 3.146, 20.588], [0.293, 3.152, 20.866], [-4.032, 5.229, 20.789], [-4.608, 7.86, 21.777], [-0.189, 5.647, 21.891], [-4.887, 9.999, 21.677], [-0.768, 7.657, 21.999]]}, "structure_relaxed_in_r2scan": {"lattice_angstrom": [[4.174, 8.349, 0.0], [-8.349, 4.174, 0.0], [-0.097, -2.589, 38.144]], "species": ["Pd", "Pd", "Pd", "Pd", "Pd", "Pd", "Pd", "Pd", "B", "B", "Pd", "Pd", "B", "Pd", "P", "Pd", "Pd", "Pd", "Pd", "Pd", "Pd", "Pd", "Pd", "P", "Pd", "P", "Pd", "P", "P", "Pd", "Pd", "In", "In", "In", "In", "In", "P", "P", "P", "P", "P", "In", "In", "In", "In", "In", "P", "P", "P", "P", "P", "In", "In", "In", "In", "In", "P", "P", "P", "P", "P", "In", "In", "In", "In", "In", "P", "P", "P", "P", "P", "In", "In", "In", "In", "In", "P", "P", "P", "P", "P", "In", "In", "In", "In", "In", "P", "P", "P", "P", "P", "In", "In", "In", "In", "In", "P", "P", "P", "P", "P", "In", "In", "In", "In", "In", "Pd", "P", "Pd", "P", "Pd", "Pd", "Pd", "Pd", "P", "Pd", "Pd", "Pd", "Pd", "P", "Pd", "P", "Pd", "B", "Pd", "B", "Pd", "Pd", "B", "B", "Pd", "Pd", "Pd", "Pd", "Pd", "Pd", "Pd", "Pd", "B", "B", "Pd", "Pd", "Pd", "Pd", "B", "B", "Pd", "Pd", "Pd", "Pd", "Pd", "Pd", "Pd", "Pd", "B", "B", "Pd", "Pd", "Pd", "Pd", "B", "B", "Pd", "Pd", "Pd", "Pd", "Pd", "Pd", "Pd", "Pd", "B", "B", "Pd", "Pd", "Pd", "Pd", "B", "B"], "cartesian_positions_angstrom": [[-3.432, 3.478, -15.852], [-2.131, 6.166, -15.815], [2.01, 4.147, -15.759], [-0.749, 3.803, -15.775], [-4.86, 5.836, -15.706], [0.78, 1.483, -15.697], [-6.279, 3.304, -15.652], [-1.91, 1.172, -15.346], [-0.063, 5.998, -15.209], [-4.411, 7.87, -15.245], [-2.584, 8.873, -15.208], [1.832, 6.846, -14.75], [-3.157, 4.918, -14.395], [-0.476, 10.12, -14.004], [-0.234, 2.478, -13.881], [-0.7, 7.331, -13.583], [0.334, 4.793, -13.439], [-3.462, 6.82, -13.42], [-4.818, 9.178, -13.443], [-2.295, 3.314, -13.265], [-4.842, 4.396, -13.214], [-6.376, 6.763, -13.132], [-3.021, 11.262, -13.08], [-2.389, 9.006, -12.916], [1.427, 8.77, -12.721], [3.066, 7.18, -12.646], [-0.202, 1.094, -12.074], [-0.265, 6.186, -11.611], [-4.601, 6.002, -11.563], [-0.936, 8.791, -11.084], [-0.719, 3.876, -10.998], [-5.566, 3.067, -10.938], [-2.54, 1.882, -10.497], [1.972, 6.372, -10.364], [-6.831, 6.473, -10.295], [-2.458, 6.22, -10.106], [-2.089, 3.993, -8.886], [-2.054, 8.458, -8.963], [-6.341, 4.342, -8.867], [2.069, 4.31, -8.847], [2.06, 8.362, -8.777], [-0.066, 8.318, -7.374], [-4.244, 4.196, -7.39], [-4.141, 8.393, -7.455], [-0.024, -0.035, -7.351], [-0.017, 4.192, -7.352], [-4.188, 2.091, -5.917], [-4.154, 6.301, -5.935], [-4.172, 10.416, -5.886], [0.008, 2.081, -5.9], [-0.013, 6.261, -5.871], [2.087, 6.262, -4.428], [-2.087, 2.087, -4.428], [-2.087, 6.262, -4.428], [-2.087, 10.436, -4.428], [-6.262, 6.262, -4.428], [2.087, 8.349, -2.952], [-2.087, 4.174, -2.952], [-2.087, 8.349, -2.952], [-6.262, 4.174, -2.952], [2.087, 4.174, -2.952], [-4.174, 8.349, -1.476], [0.0, 0.0, -1.476], [0.0, 4.174, -1.476], [0.0, 8.349, -1.476], [-4.174, 4.174, -1.476], [-4.174, 10.436, 0.0], [0.0, 2.087, 0.0], [0.0, 6.262, 0.0], [-4.174, 2.087, 0.0], [-4.174, 6.262, 0.0], [-2.087, 6.262, 1.476], [-2.087, 10.436, 1.476], [-6.262, 6.262, 1.476], [2.087, 6.262, 1.476], [-2.087, 2.087, 1.476], [-2.087, 8.349, 2.952], [-6.262, 4.174, 2.952], [2.087, 4.174, 2.952], [2.087, 8.349, 2.952], [-2.087, 4.174, 2.952], [0.0, 4.174, 4.428], [0.0, 8.349, 4.428], [-4.174, 4.174, 4.428], [-4.174, 8.349, 4.428], [0.0, 0.0, 4.428], [-0.019, 6.267, 5.881], [-4.11, 2.088, 5.963], [-4.213, 6.262, 5.902], [-4.196, 10.439, 5.86], [0.031, 2.077, 5.924], [-6.254, 6.205, 7.457], [2.074, 6.302, 7.329], [-1.972, 2.06, 7.498], [-2.122, 6.266, 7.335], [-2.124, 10.412, 7.322], [-2.146, 8.343, 8.796], [2.08, 4.233, 8.779], [-6.409, 4.089, 8.888], [-1.95, 4.273, 8.899], [2.054, 8.261, 8.959], [-4.198, 3.352, 9.862], [-0.121, 8.42, 10.328], [-4.208, 8.415, 10.286], [0.164, 4.648, 10.412], [3.318, 7.575, 11.108], [-6.687, 4.433, 11.256], [-4.643, 6.0, 11.277], [-2.485, 4.887, 11.347], [0.286, 2.216, 11.516], [-3.598, 2.046, 12.095], [-3.653, 9.888, 12.434], [-0.402, 6.66, 12.486], [2.008, 5.17, 12.473], [-1.628, 10.961, 12.565], [-3.378, 7.196, 12.896], [-6.233, 6.669, 12.936], [-0.96, 1.234, 13.176], [-0.436, 3.869, 13.107], [1.107, 8.374, 13.2], [-4.491, 4.506, 13.267], [-2.273, 5.278, 13.758], [-1.256, 9.045, 13.813], [-4.856, 8.444, 13.809], [2.912, 7.083, 14.085], [0.606, 5.505, 14.049], [-7.012, 3.849, 14.197], [-3.056, 1.748, 14.896], [-1.187, 2.558, 15.11], [-5.479, 4.734, 15.212], [-3.619, 9.45, 15.265], [0.507, 7.291, 15.309], [2.021, 4.858, 15.401], [-4.863, 6.784, 15.415], [-2.203, 7.018, 15.485], [0.778, 2.234, 15.481], [-0.701, 4.671, 15.636], [-3.427, 4.404, 15.759], [3.292, 6.518, 16.151], [-1.024, 8.7, 15.981], [3.122, 8.678, 16.224], [-1.249, 10.837, 16.128], [-6.01, 4.951, 17.194], [-1.774, 2.752, 17.209], [-6.185, 7.073, 17.166], [-2.063, 4.84, 17.469], [-3.64, 11.232, 17.711], [0.469, 9.141, 17.611], [-4.912, 8.632, 17.795], [-0.755, 6.472, 17.849], [1.941, 6.72, 17.764], [-2.226, 8.765, 17.724], [0.627, 4.079, 17.992], [-3.57, 6.23, 17.978], [2.418, 8.715, 18.352], [-1.679, 10.778, 18.275], [0.102, 1.417, 18.576], [-4.059, 3.531, 18.473], [-5.868, 6.657, 19.433], [-1.681, 4.514, 19.541], [-4.046, 7.683, 19.61], [0.106, 5.603, 19.662], [-6.369, 3.945, 19.989], [-2.23, 1.837, 19.969], [-3.534, 9.701, 20.066], [0.598, 7.592, 20.094], [3.298, 7.776, 20.146], [-0.873, 9.87, 20.043], [2.079, 5.173, 20.237], [-2.099, 7.215, 20.253], [0.476, 1.037, 20.675], [-3.773, 3.135, 20.595], [0.285, 3.165, 20.866], [-4.014, 5.219, 20.779], [-4.584, 7.825, 21.753], [-0.22, 5.658, 21.859], [-4.852, 9.953, 21.737], [-0.772, 7.689, 21.983]]}}], "notes_on_the_results": {"notes": ["in cells 1 and 2 the two interfaces together are rich in the semiconductor's anions, as the search could choose among a face's endings and add atoms; a real contact with fewer to draw on could have another barrier", "in all of its cells the two crystals have mixed, so the interface isn't abrupt: the barrier there is that of the mixed layer found, and not of the contact's own crystal and face, and the interface energy includes the heat of that reaction, as far as this thin cell and short search let it go", "the search could add or remove atoms at the chemical potentials given, as if from a reservoir, and the interface energy includes what that gained; had the two crystals been their only source, with pure elements left over, the same cells would give 0.77 J/m², or less if those elements reacted in turn"]}, "run_times": ["structure search with the learned potential PET-MAD, 2 runs (178 to 218 atoms): 759 to 1,183 s each on 16 vCPUs (AMD EPYC, Intel Xeon).", "r²SCAN relaxation in our DFT code (218 atoms): 252 s on 60 vCPUs (AMD EPYC).", "r²SCAN single point in our DFT code (218 atoms): 402 s on 60 vCPUs (AMD EPYC).", "r²SCAN relaxation in our DFT code (178 atoms): 324 s on 16 vCPUs (Intel Xeon).", "r²SCAN single point in our DFT code (178 atoms): 268 s on 60 vCPUs (AMD EPYC)."]}